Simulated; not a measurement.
{"formula": "CaYNb2O7", "space_group": "Imma", "property": "band gap", "method": {"name": "HSE06, without phonons or spin–orbit coupling", "program": "dft", "known_error": "In our one test on a magnet of a 4d or 5d metal HSE06's gap was about 2 eV wider than the measured one, and in 44 magnetic insulators of 3d metals it missed by 0.7 eV on average."}, "notes": ["HSE06's band edges were sought on its k-mesh, at points where the ground state's bands lie at or near their edges, and where its own levels pointed to a narrower gap. So a place that symmetry doesn't fix is usually taken from those bands, and is only rough.", "An atomic sphere holds only a third to three quarters of a 4d or 5d ion's spin.", "Coordinates of k are in the reciprocal axes of the conventional cell.", "The remaining notes are on the crystal's structure and ground state.", "r²SCAN can choose the wrong magnetic order, or give one to a crystal that really has none."], "caution": "Some of these results are doubtful; see the notes after them.", "structure": {"cell": {"a": 7.167, "b": 7.434, "c": 10.439}, "sites": [["Ca", "4c", 0.25, 0.25, 0.25], ["Y", "4a", 0, 0, 0], ["Nb", "4b", 0, 0, 0.5], ["Nb", "4d", 0.25, 0.25, 0.75], ["O", "4e", 0, 0.25, 0.1183], ["O", "4e", 0, 0.25, 0.4348], ["O", "4e", 0, 0.25, 0.8451], ["O", "16j", 0.2045, 0.0434, 0.6237]], "relaxed_in": "r²SCAN", "starting_structure": "a calculated one from the Materials Project"}, "values": {"band_gap_eV": 1.15, "gap_type": "indirect", "valence_top_at": "near k = (0.65, 0, 0.19)", "conduction_bottom_at": "Γ", "least_direct_gap_eV": 1.29, "least_direct_gap_at": "zone-boundary point k = (0.5, 0, 0.5)", "sizes_of_the_largest_moments_within_atomic_spheres_μB": {"Nb": 0.46}}, "ground_state": {"method": "r²SCAN", "program": "dft", "energy_above_hull_meV_per_atom": 70, "band_gap_eV": 0.09, "magnetic_order": "antiferromagnetic"}, "notes_on_the_results": {"notes": ["HSE06 can hold up moments and open a false gap in a compound of a 4d or 5d metal that is really a metal, as many ruthenates and molybdates are."]}, "run_times": {"this_property": ["HSE06 single point with band energies, 2 runs (22 atoms, 3×3×3 k-mesh, bands at 5 k-points, spin-polarised): 53 to 60 s each on 16 vCPUs (AMD EPYC)."]}}